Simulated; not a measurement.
{"defect": "interstitial Ga", "place": "0.6 Å into the amorphous In₃GaZn₂O₈ from interface 2, amorphous In₃GaZn₂O₈ over amorphous Al₂O₃", "stack": "amorphous Al₂O₃ on amorphous In₃GaZn₂O₈", "series": ["interstitial Ga in a stack of amorphous Al₂O₃ on amorphous In₃GaZn₂O₈, by its depth at interface 2, amorphous In₃GaZn₂O₈ over amorphous Al₂O₃"], "model": "The clean cell has 270 atoms and is 11.0 × 11.0 Å in the plane. It repeats 15 Å of amorphous In₃GaZn₂O₈ and 12 Å of amorphous Al₂O₃, with no vacuum. The periodic stack has 15 Å of amorphous In₃GaZn₂O₈ and 12 Å of amorphous Al₂O₃, with two abrupt interfaces and no hydrogen. Both glasses were melted and quenched together, with walls to keep their cations from mixing, on the learned potential NEP89, and then annealed on the learned potential PET-MAD, while a restraint kept the layers from polarising along the normal. This one was chosen from 8 that r²SCAN relaxed, by their energies, gaps, built-in fields and odd coordinations. It was quenched as InGaZnO₄, and In then replaced half of the Ga, evenly in depth and on the sites with more neighbours. r²SCAN aged it by keeping whichever of 882 local disturbances lowered it, and relaxed its atoms and its period at a fixed area. The glass rearranged on that replacement, with atoms moving by up to 2.1 Å, so a site may have other neighbours than in the InGaZnO₄ stack. It is one model of many possible local structures.", "method": "Plane-wave PAW DFT in our DFT code, with waves that fade out about a cutoff of 510 eV and end at 561, the one k-point (¼, ¼, ¼) and 0.01 eV of Gaussian smearing. The meta-GGA r²SCAN and the screened hybrid HSE06 each relaxed all the atoms, at a fixed lattice. The learned potential PET-MAD, which knows no charge, relaxed 134 starts near this site and proposed 31 forms. Rough neutral single points, and then the relaxed states' orbitals, suggested which charges could be stable with the Fermi level between about -0.5 and 3.9 eV on HSE06's scale below. No charge past ±4 was tried, nor past ±2 in a cell that differs from the clean one only by an O atom or an added H. r²SCAN relaxed the likeliest forms, and some that were built by rule, with the charge +3, +2, +1 or 0. In each charge that it held, it also relaxed any new form among the lowest two that another learned potential found from those forms and 32 or more distortions. That search had two rounds, whose starts and forms are counted together, repeats included. The second had more and other distortions, and handed up to twice as many forms to r²SCAN. HSE06 relaxed the lowest of them and further starts, with the charge +3, +2 or +1. Each charge's lowest state was then solved again, in every functional, with a free spin and a search for lower electronic states. A charge counts only if it stays at the defect. Its periodic images are removed by this study's own solution of Komsa and Pasquarello's model, with a Gaussian charge and a fitted dipole between layers of calculated permittivity, lined up at the far atoms. As a check, HSE06 relaxed each state again in a cell of twice the area, without that search. A layer's band edges are calculated apart, in the same functional on a k-mesh, and lined up by the potential at its inner atoms. They are the bulk material's, and lack a thin layer's confinement, though a monolayer's are those of the lone sheet. A crystal's have r²SCAN's shift from spin–orbit coupling, which nothing else has, and a glass's lie in the tails of its bands. No energy has vibrations or temperature.", "known_errors": "Against 10 measured levels of dangling bonds at Si and SiC under SiO₂, HSE06 was 0.58 eV off on average (28% of the gap). That failed our check, as it did no better between like cases than predicting no change. On Si its +1/0 levels were on average 0.31 eV too low (28%), and its 0/−1 levels 0.13 eV too high (12%). On SiC those of a C adatom over a second-layer C, which may not be the measured centre, were 2.01 eV too high (62%). Against 46 measured levels of main-group defects in bulk crystals, placed in the middle of such stacks' channels, HSE06 gave a value for 43, and was 0.13 eV off on average (7% of the gap). That missed our marks, but beat predicting no change between like cases. Against 24 measured levels of transition metals placed likewise, HSE06 was 0.18 eV off on average (13% of the gap). That passed our check. Against 9 measured levels in insulators, which are less surely assigned, HSE06 gave a value for 7, and was 0.54 eV off on average (8% of the insulator's calculated gap), mostly too low. That missed our marks, but beat predicting no change between like cases. Against 36 measured valence offsets at insulators, HSE06 was 0.73 eV off on average (36% of their size), mostly too low. That missed our marks, but beat predicting no change between like cases. HSE06's isotropic hyperfine couplings were a median of 22% from 9 measured ones. That missed our marks, but beat predicting no change between like cases. A 4×4 k-mesh moved r²SCAN's formation energies of seven defects by up to 0.03 eV (about 1%) in a stack on Si that is 12 Å wide, and a Si vacancy's by 0.18 eV (about 5%) in one of 11 Å. The search for forms had one round unless the method says two, and it can miss a lower one, above all in a glass. After one round, a harder search put some charge over 0.1 eV lower in r²SCAN in 18 of 70 random defects, by 0.55 eV on average (19% of those formation energies) and up to 1.3. After two, a third round did so in 8 of 50 others, by 0.47 eV on average (23% of those formation energies) and up to 1.0. A state with fewer than two unpaired electrons had our DFT code's light search for lower electronic states, and its standard one lowered none of 180 such states. In 139 defects, VASP's r²SCAN levels on the same structures differed by 0.02 eV on average (0.8% of the first layer's HSE06 gap).", "notes": ["In HSE06 these atoms have left their sites in the clean stack, by up to 4.9 Å: in charge +3 and +2, Zn55. The energies and levels of such a charge include that rearrangement.", "In charge +1 the atoms ended in different forms in HSE06 and r²SCAN, so part of their difference is one of structure.", "In HSE06's charge +3 the added atom has pushed one of the stack's own over 2 Å away. The place given is the added atom's, and the trap may lie several Å from it.", "In a cell of twice the area, charge +3 relaxed to other bonds, which is part of its change there.", "In HSE06's charge +1 the atoms that have moved or rebonded reach nearly or right across the cell, so that form may need its own periodic images. ", "A level within about 1 eV of an edge of amorphous In₃GaZn₂O₈ may be that of a carrier which the glass traps by itself, beside the defect.", "At a level outside the gap of amorphous In₃GaZn₂O₈, one of the two charges would in time give its carrier to those bands. It stays at the defect here, since this thin cell's gap is wider or its own atoms hold it."], "conventions": "Edges, levels and orbitals count from each functional's own valence edge of amorphous In₃GaZn₂O₈, where that layer comes nearest to the defect. A formation energy has the Fermi level there, and exchanges atoms with α-Ga. A solid element has its r²SCAN structure, a dense k-mesh, and no spin unless it's Cr, Mn, Fe, Co or Ni. A hybrid's energy for a metal is a doubtful zero, as the program often warned there of an unstable state, and its search lowered Co and Ni by 0.1 to 0.3 eV an atom. Atoms keep their numbers in the clean stack. The near atoms' places count from the defect's centre, with z across the layers. Each is at its periodic image nearest that, so a bond may cross the cell's edge. An IAO charge is an atom's charge in our DFT code's intrinsic atomic orbitals. A distortion includes any shift of whole layers against each other, which so small a cell can exaggerate.", "band_edges_eV": {"HSE06": {"amorphous In₃GaZn₂O₈": {"valence": 0.0, "conduction": 2.26}, "amorphous Al₂O₃": {"valence": -0.51, "conduction": 4.93}}, "HISS": {"amorphous In₃GaZn₂O₈": {"valence": 0.0, "conduction": 3.19}, "amorphous Al₂O₃": {"valence": -0.6, "conduction": 5.9}}, "TASK": {"amorphous In₃GaZn₂O₈": {"valence": 0.0, "conduction": 2.07}, "amorphous Al₂O₃": {"valence": -0.63, "conduction": 5.48}}, "r²SCAN": {"amorphous In₃GaZn₂O₈": {"valence": 0.0, "conduction": 1.18}, "amorphous Al₂O₃": {"valence": -0.51, "conduction": 3.86}}}, "lowest held charges as the Fermi level rises through the gap of amorphous In₃GaZn₂O₈": {"HSE06": ["+3"], "HISS": ["+3"], "TASK": ["+3"], "r²SCAN": ["+3"]}, "charge_transition_levels": [{"charges": "+3/+2", "eV": {"HSE06": 4.72, "HISS": 5.19, "TASK": 4.38, "r²SCAN": 4.04}, "against amorphous In₃GaZn₂O₈": {"over the conduction edge": ["HSE06", "HISS", "TASK", "r²SCAN"]}, "in_HSE06": {"both_charges_can_be_the_lowest": false, "mass_weighted_distortion_angstrom_root_u": 36.1, "note": "The two charges differ in their bonds, so the distortion and any relaxation energy include that rebonding, which may have a barrier.", "from the edges of amorphous In₃GaZn₂O₈, eV": {"over_valence": 4.72, "under_conduction": -2.46}, "from the edges of amorphous Al₂O₃, eV": {"over_valence": 5.23, "under_conduction": 0.21}, "at the fixed atoms of charge +2": {"vertical_level_eV": 0.38, "relaxation_energy_eV": 4.34}, "eV in a cell of twice the area": 4.62}}, {"charges": "+3/+1", "eV": {"HSE06": 3.12, "HISS": 3.57, "TASK": 2.62, "r²SCAN": 2.41}, "against amorphous In₃GaZn₂O₈": {"over the conduction edge": ["HSE06", "HISS", "TASK", "r²SCAN"]}, "in_HSE06": {"both_charges_can_be_the_lowest": true, "mass_weighted_distortion_angstrom_root_u": 44.0, "note": "The two charges differ in their bonds, so the distortion and any relaxation energy include that rebonding, which may have a barrier.", "from the edges of amorphous In₃GaZn₂O₈, eV": {"over_valence": 3.12, "under_conduction": -0.86}, "from the edges of amorphous Al₂O₃, eV": {"over_valence": 3.63, "under_conduction": 1.81}}}, {"charges": "+2/+1", "eV": {"HSE06": 1.53, "HISS": 1.96, "TASK": 0.86, "r²SCAN": 0.79}, "against amorphous In₃GaZn₂O₈": {"in the gap": ["HSE06", "HISS", "TASK", "r²SCAN"]}, "in_HSE06": {"both_charges_can_be_the_lowest": false, "mass_weighted_distortion_angstrom_root_u": 20.3, "note": "The two charges differ in their bonds, so the distortion and any relaxation energy include that rebonding, which may have a barrier.", "from the edges of amorphous In₃GaZn₂O₈, eV": {"over_valence": 1.53, "under_conduction": 0.73}, "from the edges of amorphous Al₂O₃, eV": {"over_valence": 2.04, "under_conduction": 3.4}, "at the fixed atoms of charge +1": {"vertical_level_eV": 0.1}}}], "U = E(q+1) + E(q−1) − 2E(q), in eV, by q": {"+2": {"HSE06": -3.19, "HISS": -3.22, "TASK": -3.52, "r²SCAN": -3.25}}, "charge_states": [{"charge": "+3", "formation_energy_eV": {"HSE06": -7.56, "HISS": -9.15, "r²SCAN": -5.23}, "in_HSE06": {"net_spin_moment_mu_B": 0, "atoms": [{"atom": "Ga271", "bonds_angstrom": {"O109": 1.839, "O120": 1.844, "O136": 1.846, "O116": 1.875}, "bond_angles_degrees": [96.1, 102.2, 104.6, 111.4, 112.3, 126.8], "iao_charge": 1.12}, {"atom": "In17", "bonds_angstrom": {"O95": 2.102, "O75": 2.11, "O131": 2.117, "O243": 2.131, "O238": 2.149}, "iao_charge": 1.14, "iao_charge_in_the_clean_stack": 1.14}, {"atom": "O64", "bonds_angstrom": {"Zn60": 1.971, "In22": 2.082, "In29": 2.11}, "bond_angles_degrees": [97.6, 126.1, 129.7], "iao_charge": -0.98, "iao_charge_in_the_clean_stack": -0.96}, {"atom": "In26", "bonds_angstrom": {"O93": 2.07, "O80": 2.122, "O69": 2.14, "O87": 2.253, "O76": 2.282, "O214": 2.302}, "iao_charge": 1.23, "iao_charge_in_the_clean_stack": 1.22}, {"atom": "O198", "bonds_angstrom": {"Zn51": 1.96, "In4": 2.151, "Ga16": 2.164, "In27": 2.188}, "bond_angles_degrees": [92.9, 95.0, 96.8, 102.9, 116.4, 141.9], "iao_charge": -0.94, "iao_charge_in_the_clean_stack": -0.96}, {"atom": "In33", "bonds_angstrom": {"O237": 2.118, "O247": 2.145, "O75": 2.188, "O242": 2.283, "O127": 2.345}, "iao_charge": 1.16, "iao_charge_in_the_clean_stack": 1.14}, {"atom": "O67", "bonds_angstrom": {"Ga20": 1.922, "In34": 2.082, "In21": 2.232}, "bond_angles_degrees": [95.7, 106.7, 152.4], "iao_charge": -0.87, "iao_charge_in_the_clean_stack": -0.84}, {"atom": "O243", "bonds_angstrom": {"Zn50": 1.988, "In17": 2.131, "In34": 2.133}, "bond_angles_degrees": [92.4, 93.9, 132.0], "iao_charge": -0.94, "iao_charge_in_the_clean_stack": -0.93}], "new_bonds_angstrom": {"Ga16–O198": 2.16, "In23–O127": 2.31, "In26–O214": 2.3, "In33–O242": 2.28, "Zn46–O77": 2.05, "Zn46–O128": 2.05, "Zn55–O114": 2.0, "Zn55–O121": 2.13, "Zn55–O135": 2.07, "Zn55–O231": 1.98, "O73–Al181": 2.22, "O109–Ga271": 1.84, "O116–Ga271": 1.87, "O120–Ga271": 1.84, "O136–Ga271": 1.85, "Al170–O222": 2.11}, "broken_bonds_angstrom": {"In17–O64": 2.8, "In26–O198": 3.38, "In33–O67": 3.35, "In33–O243": 2.51, "Zn46–O114": 2.96, "Zn46–O136": 3.12, "Zn55–O109": 4.01, "Zn55–O116": 6.05, "Zn55–O120": 6.46, "Zn55–O136": 4.93, "O97–Al187": 2.63, "Al165–O222": 2.82}, "largest_move_of_a_host_atom_angstrom": {"within 5 Å": 4.87, "beyond": 0.79}, "included_correction_for_periodic_images_eV": 0.38, "near_atoms_angstrom": {"In27": [0.13, 1.52, 0.03], "O116": [0.99, -0.28, 1.19], "O120": [-0.08, -1.51, -1.21], "Ga271": [1.2, -1.79, 0.09], "O252": [-2.05, 0.23, -0.98], "O198": [-1.08, 1.24, 1.83], "O118": [1.59, 1.22, -1.48], "Zn51": [-2.45, 0.15, 0.95], "Ga16": [-0.15, -0.48, 2.77], "Al155": [-1.96, -1.49, -1.48], "O88": [-1.56, -1.47, 1.94], "O136": [2.65, -1.38, -0.98], "O69": [-1.44, 2.79, -0.63], "Al173": [0.22, -1.37, -2.92], "Al143": [3.27, 0.4, -1.16], "O109": [0.92, -3.34, 1.03], "Al170": [-2.41, 1.96, -1.9], "O238": [2.46, 1.38, 3.43], "In4": [-1.67, 2.23, 3.65], "In26": [-2.47, 4.11, 0.7], "O93": [-4.1, 2.83, 0.73], "O80": [-1.05, -5.33, 0.55], "O87": [-1.9, 4.24, 2.88], "O247": [-3.85, 2.14, 3.69], "O131": [4.76, -0.28, 3.47], "Zn60": [1.78, -1.62, 5.43], "O95": [1.97, 0.29, 5.94], "O214": [-3.11, -5.42, -0.94], "In17": [3.78, 0.79, 5.02], "In22": [4.79, -2.55, 3.65], "O127": [-1.8, 2.63, 5.76], "O64": [3.72, -1.98, 5.35], "O76": [-4.04, 5.38, 1.76], "Zn55": [4.41, -5.26, 1.52], "Ga20": [-3.23, -5.45, 3.47], "O242": [-3.0, 0.33, 6.64], "In33": [-4.1, 2.16, 5.82], "In34": [4.07, 4.6, 4.22], "O243": [4.55, 2.77, 5.22], "Zn50": [3.36, 3.21, 6.76], "O67": [-4.89, 5.02, 4.29], "O75": [-5.49, 0.51, 6.2], "In29": [3.98, -2.55, 7.36], "O237": [-3.98, 3.93, 6.98], "In21": [-4.51, -4.95, 6.23]}}, "change of HSE06's formation energy in a cell of twice the area, eV": 0.11, "higher_forms_without_the_electronic_search": {"r²SCAN": [{"eV_higher": 0.14, "net_spin_moment_mu_B": 0, "new_bonds_angstrom": {"Ga16–O198": 2.15, "In23–O127": 2.25, "In33–O242": 2.3, "Zn46–O77": 2.07, "Zn46–O128": 2.05, "Zn48–O67": 2.28, "Zn55–O65": 2.07, "Zn55–O114": 2.0, "Zn55–O135": 2.06, "Zn55–O231": 1.94, "O109–Ga271": 1.85, "O116–Ga271": 1.87, "O120–Ga271": 1.83, "O136–Ga271": 1.85}, "broken_bonds_angstrom": {"In26–O198": 3.36, "In33–O67": 3.31, "Zn46–O114": 2.43, "Zn46–O136": 3.16, "Zn55–O109": 3.18, "Zn55–O116": 4.87, "Zn55–O120": 5.49, "Zn55–O136": 3.89, "Zn58–O256": 2.4, "O89–Al143": 2.61, "O97–Al187": 2.46}}, {"eV_higher": 1.87, "net_spin_moment_mu_B": 0, "new_bonds_angstrom": {"Ga15–O203": 2.2, "Ga16–O198": 2.18, "In26–O214": 2.33, "Zn46–O77": 2.02, "Zn46–O128": 1.97, "Zn55–O65": 1.9, "Zn55–O114": 2.1, "O111–Al173": 1.86, "O116–Ga271": 1.83, "O118–Ga271": 2.01, "O120–Ga271": 1.77, "O134–Al171": 2.14, "O136–Ga271": 1.84}, "broken_bonds_angstrom": {"In26–O198": 3.45, "Zn46–O114": 2.8, "Zn46–O136": 3.16, "Zn55–O116": 3.67, "Zn55–O120": 3.9, "O97–Al187": 2.45, "O111–Al142": 2.74, "Al150–O236": 2.59, "Al159–O249": 2.47, "Al161–O255": 2.49, "Al184–O200": 2.56}}]}}, {"charge": "+2", "formation_energy_eV": {"HSE06": -2.84, "HISS": -3.96, "r²SCAN": -1.2}, "in_HSE06": {"net_spin_moment_mu_B": 1, "atoms": [{"atom": "Ga271", "bonds_angstrom": {"O120": 1.8, "O116": 1.884, "O136": 1.966, "O118": 1.99, "In27": 2.618}, "iao_charge": 0.88}, {"atom": "In27", "bonds_angstrom": {"O257": 2.042, "O69": 2.053, "O198": 2.119, "Ga271": 2.618}, "bond_angles_degrees": [84.8, 105.4, 105.4, 110.0, 120.5, 126.3], "iao_charge": 1.02, "iao_charge_in_the_clean_stack": 1.23}, {"atom": "In26", "bonds_angstrom": {"O93": 2.083, "O80": 2.138, "O69": 2.155, "O76": 2.215, "O87": 2.273, "O214": 2.439}, "iao_charge": 1.22, "iao_charge_in_the_clean_stack": 1.22}, {"atom": "O198", "bonds_angstrom": {"Zn51": 1.941, "In4": 2.097, "In27": 2.119}, "bond_angles_degrees": [99.2, 117.6, 140.8], "iao_charge": -0.97, "iao_charge_in_the_clean_stack": -0.96}, {"atom": "O116", "bonds_angstrom": {"Ga271": 1.884, "Ga16": 1.918, "In19": 2.201}, "bond_angles_degrees": [107.4, 115.5, 134.8], "iao_charge": -0.82, "iao_charge_in_the_clean_stack": -0.9}, {"atom": "O118", "bonds_angstrom": {"Al191": 1.834, "Al143": 1.912, "Ga271": 1.99}, "bond_angles_degrees": [91.4, 94.9, 124.6], "iao_charge": -0.82, "iao_charge_in_the_clean_stack": -0.87}, {"atom": "Zn46", "bonds_angstrom": {"O65": 1.985, "O77": 2.088, "O128": 2.1, "O114": 2.152, "O92": 2.2}, "iao_charge": 1.54, "iao_charge_in_the_clean_stack": 1.54}, {"atom": "O136", "bonds_angstrom": {"Al185": 1.826, "Ga271": 1.966, "Zn55": 2.01, "Al143": 2.056}, "bond_angles_degrees": [88.0, 88.6, 106.1, 109.7, 131.1, 134.9], "iao_charge": -0.92, "iao_charge_in_the_clean_stack": -1.05}], "new_bonds_angstrom": {"In27–Ga271": 2.62, "Zn46–O77": 2.09, "Zn46–O128": 2.1, "Zn55–O65": 1.89, "O116–Ga271": 1.88, "O118–Ga271": 1.99, "O120–Ga271": 1.8, "O134–Al171": 2.13, "O136–Ga271": 1.97}, "broken_bonds_angstrom": {"In26–O198": 2.73, "In27–O116": 3.16, "In27–O118": 2.51, "Zn46–O136": 3.23, "Zn55–O120": 3.32, "O97–Al187": 2.35}, "largest_move_of_a_host_atom_angstrom": {"within 5 Å": 1.39, "beyond": 0.39}, "hirshfeld_spins": {"In27": 0.28, "Ga271": 0.18, "O118": 0.13, "O116": 0.09}, "hyperfine_couplings_MHz": [{"atom": "In27", "isotope": "In-115", "isotropic": 3888.1, "principal_values": [3783.1, 3790.1, 4091.1]}, {"atom": "Ga271", "isotope": "Ga-69", "isotropic": 932.2, "principal_values": [884.8, 886.7, 1025.1]}, {"atom": "O118", "isotope": "O-17", "isotropic": -155.3, "principal_values": [-196.9, -134.7, -134.3]}, {"atom": "O116", "isotope": "O-17", "isotropic": -86.3, "principal_values": [-116.8, -71.2, -70.9]}], "localised_orbitals": [{"eV": 0.86, "spin": "up", "filling": 1.0, "share_on_the_near_atoms": 0.74, "largest_shares": {"In27": 0.24, "Ga271": 0.17, "O118": 0.12, "O116": 0.1}}], "included_correction_for_periodic_images_eV": 0.24, "near_atoms_angstrom": {"Ga271": [0.91, -0.36, -0.44], "O116": [1.18, -0.6, 1.41], "In27": [-0.09, 1.99, 0.11], "O120": [-0.14, -1.51, -1.35], "O252": [-2.14, 0.13, -0.99], "O118": [1.6, 1.14, -1.55], "Zn51": [-2.38, 0.1, 0.98], "O198": [-1.47, 1.66, 1.68], "O88": [-1.48, -1.47, 1.95], "Al155": [-2.02, -1.57, -1.53], "O136": [2.56, -1.28, -0.97], "Ga16": [0.03, -0.82, 2.92], "Al173": [0.11, -1.43, -3.08], "O69": [-1.68, 2.89, -0.84], "Zn55": [2.35, -2.49, 0.62], "Al170": [-2.43, 1.68, -1.9], "O257": [1.48, 3.11, 0.78], "Al143": [3.4, 0.57, -1.29], "In19": [3.16, 0.02, 2.16], "Al191": [1.69, 1.13, -3.38], "O128": [-4.34, -0.07, 1.03], "Al185": [2.96, -2.28, -2.45], "O65": [3.8, -1.95, 1.69], "In4": [-1.77, 2.13, 3.7], "In26": [-2.53, 4.02, 0.79], "O92": [5.02, -0.36, -1.19], "O93": [-4.33, 2.99, 0.56], "O87": [-1.92, 4.21, 2.97], "O80": [-1.09, -5.42, 0.55], "O77": [-4.45, -2.68, 1.96], "Zn46": [5.39, -1.67, 0.54], "O114": [5.19, -3.62, -0.34], "O214": [-3.17, -5.45, -1.0], "O76": [-3.99, 5.33, 1.82]}}, "change of HSE06's formation energy in a cell of twice the area, eV": 0.02}, {"charge": "+1", "formation_energy_eV": {"HSE06": -1.31, "HISS": -2.0, "r²SCAN": -0.41}, "in_HSE06": {"net_spin_moment_mu_B": 0, "atoms": [{"atom": "Ga271", "bonds_angstrom": {"O120": 1.865, "O116": 1.891, "In27": 2.482}, "bond_angles_degrees": [108.2, 114.9, 122.8], "iao_charge": 0.66}, {"atom": "Ga5", "bonds_angstrom": {"O89": 1.841, "O121": 1.843, "O135": 1.87, "O257": 1.9}, "bond_angles_degrees": [93.1, 106.0, 107.2, 108.8, 118.0, 119.9], "iao_charge": 1.09, "iao_charge_in_the_clean_stack": 1.07}, {"atom": "O96", "bonds_angstrom": {"Al143": 1.801, "In19": 2.021, "In9": 2.251}, "bond_angles_degrees": [89.9, 122.7, 123.5], "iao_charge": -0.87, "iao_charge_in_the_clean_stack": -0.83}, {"atom": "In27", "bonds_angstrom": {"O257": 2.064, "O118": 2.112, "O69": 2.124, "Ga271": 2.482}, "bond_angles_degrees": [91.6, 96.6, 98.5, 111.3, 113.5, 141.1], "iao_charge": 1.0, "iao_charge_in_the_clean_stack": 1.23}, {"atom": "O116", "bonds_angstrom": {"Ga16": 1.878, "Ga271": 1.891, "Zn55": 2.18, "In19": 2.237}, "bond_angles_degrees": [83.4, 97.9, 111.3, 112.2, 121.7, 127.2], "iao_charge": -0.85, "iao_charge_in_the_clean_stack": -0.9}, {"atom": "O198", "bonds_angstrom": {"Zn51": 1.896, "In4": 2.072, "In26": 2.302}, "bond_angles_degrees": [96.4, 99.0, 110.9], "iao_charge": -0.98, "iao_charge_in_the_clean_stack": -0.96}, {"atom": "Zn46", "bonds_angstrom": {"O65": 2.003, "O114": 2.026, "O128": 2.068, "O77": 2.127}, "bond_angles_degrees": [84.2, 85.1, 91.9, 99.5, 116.3, 142.8], "iao_charge": 1.54, "iao_charge_in_the_clean_stack": 1.54}, {"atom": "O136", "bonds_angstrom": {"Al143": 1.779, "Al185": 1.792, "Zn55": 1.912}, "bond_angles_degrees": [101.9, 125.6, 126.4], "iao_charge": -1.01, "iao_charge_in_the_clean_stack": -1.05}], "new_bonds_angstrom": {"In27–Ga271": 2.48, "Zn46–O77": 2.13, "Zn46–O128": 2.07, "Zn51–O93": 2.19, "Zn55–O65": 1.97, "O86–Al185": 2.04, "O116–Ga271": 1.89, "O120–Ga271": 1.86, "O134–Al171": 2.2}, "broken_bonds_angstrom": {"Ga5–O96": 2.73, "In27–O116": 3.7, "In27–O198": 3.22, "Zn46–O136": 3.32, "Zn51–O88": 2.71, "Zn55–O120": 2.92, "O89–Al143": 3.05, "O97–Al187": 2.4}, "largest_move_of_a_host_atom_angstrom": {"within 5 Å": 1.22, "beyond": 0.91}, "localised_orbitals": [{"eV": 0.54, "spin": "both", "filling": 1.0, "share_on_the_near_atoms": 0.86, "largest_shares": {"Ga271": 0.26, "In27": 0.16, "O118": 0.09, "O69": 0.09}}], "included_correction_for_periodic_images_eV": 0.03, "near_atoms_angstrom": {"Ga271": [0.0, 0.0, 0.0], "O120": [-0.22, -1.44, -1.16], "O116": [1.0, -0.59, 1.49], "O252": [-2.16, 0.17, -0.88], "In27": [0.55, 2.29, -0.78], "O198": [-1.41, 1.81, 1.73], "O88": [-1.52, -1.47, 1.96], "Al155": [-2.06, -1.56, -1.45], "Zn51": [-2.76, 0.72, 0.96], "O136": [2.46, -1.36, -1.13], "Zn55": [2.03, -2.25, 0.51], "Ga16": [-0.07, -0.85, 3.01], "Al173": [0.16, -1.34, -2.88], "O118": [2.15, 1.57, -1.96], "O69": [-1.46, 2.97, -0.96], "Al143": [3.22, 0.24, -1.29], "Al170": [-2.45, 1.75, -1.82], "O96": [3.55, 0.96, 0.32], "In19": [3.08, 0.02, 2.05], "O257": [1.64, 3.33, 0.63], "O65": [3.63, -1.98, 1.64], "In26": [-2.19, 3.81, 0.91], "Al185": [2.94, -2.16, -2.65], "In4": [-1.77, 2.12, 3.74], "O128": [-4.54, -0.09, 1.04], "Ga5": [3.5, 3.68, 0.49], "O89": [4.47, 3.0, -0.93], "In9": [-5.33, 1.39, -0.31], "Zn46": [5.29, -1.72, 0.56], "O77": [-4.53, -2.76, 1.99], "O121": [4.26, 3.6, 2.17], "O114": [5.32, -3.49, -0.44], "O135": [3.23, -5.5, 0.14]}}, "higher_forms_without_the_electronic_search": {"r²SCAN": [{"eV_higher": 1.72, "net_spin_moment_mu_B": 0, "new_bonds_angstrom": {"In19–O136": 2.22, "Zn46–O77": 1.93, "Zn46–O128": 1.91, "O65–Ga271": 1.89, "O114–Ga271": 2.26, "O136–Ga271": 1.95, "Al170–O222": 2.15, "Al185–Ga271": 2.44}, "broken_bonds_angstrom": {"Ga5–O89": 2.99, "Zn46–O114": 2.97, "Zn46–O136": 3.31, "O92–Al143": 2.41, "O97–Al187": 2.73, "O136–Al185": 3.31, "Al165–O222": 2.85}}]}}], "charges_tried_and_not_held": {"r²SCAN": {"0": "an electron lay in the stack's own empty states, wholly or in part"}}, "agreement_of_the_functionals": {"formation_energies_of_one_sign": "3 of 3"}, "run_times": ["r²SCAN relaxation in our DFT code (270 atoms): 64 s on 16 vCPUs (AMD EPYC).", "search of the defect's forms with the learned potential PET-MAD, 2 runs (271 atoms): 686 to 771 s each on 16 vCPUs (AMD EPYC).", "r²SCAN single point with a search for lower states in our DFT code (270 atoms): 129 s on 16 vCPUs (AMD EPYC).", "r²SCAN rough single points on the proposed forms in our DFT code, 6 runs (271 atoms): 133 to 187 s each on 16 vCPUs (AMD EPYC 9755, Intel Xeon 6975P-C).", "r²SCAN relaxation in our DFT code, 17 runs (270 to 271 atoms): 12 to 22 s each on one H100.", "relaxations with a learned potential, and not DFT, 6 runs (271 atoms): 12 to 34 s each on one shared H100.", "r²SCAN single point with a search for lower states in our DFT code, 3 runs (271 atoms): 15 to 17 s each on one H100.", "HSE06 relaxation in our DFT code, 2 runs (270 to 540 atoms): 25 to 32 s each on one H200.", "HSE06 single point with a search for lower states in our DFT code (270 atoms): 598 s on 32 vCPUs (AMD EPYC).", "HSE06 relaxation in our DFT code, 7 runs (271 to 541 atoms): 19 to 122 s each on one H100.", "HSE06 single point with a search for lower states in our DFT code, 5 runs (271 atoms): 38 to 266 s each on one H100.", "HISS single point with a search for lower states in our DFT code, 3 runs (271 atoms): 51 to 55 s each on one H100.", "HISS single point with a search for lower states in our DFT code (270 atoms): 909 s on 32 vCPUs (Intel Xeon).", "TASK single point with a search for lower states in our DFT code, 3 runs (271 atoms): 13 to 14 s each on one H100.", "TASK single point with a search for lower states in our DFT code (270 atoms): 136 s on 16 vCPUs (AMD EPYC)."]}